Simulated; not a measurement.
{"formula": "SnGeS2", "space_group": "Pmn2_1", "property": "Raman spectrum", "method": {"name": "harmonic modes at Γ, from force constants by displacements in r²SCAN+rVV10, and Born charges and Raman tensors by perturbation theory in r²SCAN, with Placzek's formula for a powder's areas at 532 nm and 300 K, off resonance", "program": "The DFT code, with our own scripts for the modes, their symmetries and their areas", "known_error": "In our tests on 40 insulators, half of 110 measured Raman lines were met within 1.4%, and nine in ten within 7%; the line of largest area was the one that is measured strongest in 8 of 10 crystals (whose spectra we took from memory), and no efficiency was set against a measured one."}, "notes": ["Strongest means of largest area. Widths aren't calculated, and a narrow line may stand taller.", "Only a few kinds of bond are examined in naming a mode's motion, so it may also stretch others.", "Stability away from Γ wasn't calculated.", "The values leave out spin–orbit coupling."], "caution": "Some of these results are doubtful; see the notes after them.", "values": {"lines_allowed_by_symmetry": 21, "strongest_line_cm-1": 206, "strongest_line_percent_of_area": 23, "strongest_line_efficiency_1e-9_per_cm_per_sr": 14000, "total_efficiency_1e-9_per_cm_per_sr": 61000, "lines": [{"frequency_cm-1": 47, "symmetry": "A1", "area_percent_of_strongest": null, "kinetic_energy_and_motion": "Ge 43%, Sn 36%, S 21%"}, {"frequency_cm-1": 52, "symmetry": "B1", "area_percent_of_strongest": 22, "kinetic_energy_and_motion": "Ge 44%, Sn 35%, S 22%"}, {"frequency_cm-1": 62, "symmetry": "B2", "area_percent_of_strongest": 6, "kinetic_energy_and_motion": "Ge 44%, Sn 33%, S 23%"}, {"frequency_cm-1": 66, "symmetry": "A2", "area_percent_of_strongest": 14, "kinetic_energy_and_motion": "Sn 91%"}, {"frequency_cm-1": 82, "symmetry": "B2", "area_percent_of_strongest": "<1", "kinetic_energy_and_motion": "Sn 85%"}, {"frequency_cm-1": 90, "symmetry": "A2", "area_percent_of_strongest": 50, "kinetic_energy_and_motion": "Ge 92%"}, {"frequency_cm-1": 94, "symmetry": "A1", "area_percent_of_strongest": 44, "kinetic_energy_and_motion": "Sn 84%, S 15%"}, {"frequency_cm-1": 118, "symmetry": "A1", "area_percent_of_strongest": 17, "kinetic_energy_and_motion": "Ge 75%, S 24%"}, {"frequency_cm-1": 125, "symmetry": "B2", "area_percent_of_strongest": 3, "kinetic_energy_and_motion": "Ge 76%, S 20%"}, {"frequency_cm-1": 188, "symmetry": "B1", "area_percent_of_strongest": 17, "kinetic_energy_and_motion": "S 76%"}, {"frequency_cm-1": 200, "symmetry": "B1", "area_percent_of_strongest": 45, "kinetic_energy_and_motion": "S 77%, Ge 19%; stretches Ge–S"}, {"frequency_cm-1": 206, "symmetry": "A1", "area_percent_of_strongest": 100, "kinetic_energy_and_motion": "S 74%, Sn 25%"}, {"frequency_cm-1": 212, "symmetry": "B2", "area_percent_of_strongest": 22, "kinetic_energy_and_motion": "S 77%, Sn 16%"}, {"frequency_cm-1": 218, "symmetry": "A2", "area_percent_of_strongest": 1, "kinetic_energy_and_motion": "S 92%; stretches Ge–S"}, {"frequency_cm-1": 228, "symmetry": "A2", "area_percent_of_strongest": "<1", "kinetic_energy_and_motion": "S 94%"}, {"frequency_cm-1": 230, "symmetry": "A1", "area_percent_of_strongest": 69, "kinetic_energy_and_motion": "S 72%, Ge 27%; stretches Ge–S"}, {"frequency_cm-1": 234, "symmetry": "A1", "area_percent_of_strongest": 27, "kinetic_energy_and_motion": "S 88%"}, {"frequency_cm-1": 252, "symmetry": "B2", "area_percent_of_strongest": 1, "kinetic_energy_and_motion": "S 89%"}, {"frequency_cm-1": 271, "symmetry": "A1", "area_percent_of_strongest": 3, "kinetic_energy_and_motion": "S 81%, Ge 19%; stretches Ge–S"}, {"frequency_cm-1": 271, "symmetry": "B2", "area_percent_of_strongest": 2, "kinetic_energy_and_motion": "S 80%, Ge 19%; stretches Ge–S"}, {"frequency_cm-1": 319, "symmetry": "B2", "area_percent_of_strongest": "<1", "kinetic_energy_and_motion": "S 76%, Ge 20%; stretches Ge–S"}], "optical_modes_by_where_symmetry_allows_them": {"Raman": "4A2", "Raman and infrared": "7A1 + 3B1 + 7B2"}, "mean_electronic_permittivity": 11.97}, "structure": {"cell": {"a": 3.787, "b": 10.806, "c": 4.441}, "sites": [["Sn", "2a", 0, 0.1382, 0], ["Ge", "2a", 0, 0.6217, 0.242], ["S", "2a", 0, 0.4054, 0.3924], ["S", "2a", 0, 0.8975, 0.8962]], "relaxed_in": "r²SCAN+rVV10", "starting_structure": "a calculated one from the Open Quantum Materials Database"}, "ground_state": {"method": "r²SCAN+rVV10", "program": "dft", "energy_above_hull_meV_per_atom": 24, "magnetic_order": "none"}, "notes_on_the_results": {"notes": ["Its lines under 50 cm⁻¹ aren't counted among the strongest, in the shares or in the efficiencies. They lie close to the laser's own line, and their areas go nearly as the inverse square of an unsure frequency. As calculated, and in percent of the strongest line above 50 cm⁻¹, the area is 30 at 47 cm⁻¹.", "The line at 230 cm⁻¹ is 69% as strong as the strongest, so the calculation's error could make them change places.", "In the vibration at 206 cm⁻¹, with the largest move of an atom taken as 0.1 Å, the first-order changes of length include +0.06 to +0.07 Å for Sn–S (2.61 to 2.64 Å long, and changing most at 2.64).", "For the three strongest lines above 50 cm⁻¹, the sites with at least 15% of the kinetic energy are: S2 (73%) and Sn (25%) in the A1 line at 206 cm⁻¹; S1 (55%), Ge (27%) and S2 (17%) in the A1 line at 230 cm⁻¹; Ge (92%) in the A2 line at 90 cm⁻¹. An element's sites are numbered in the structure's order.", "With a least direct gap of only 1.47 eV in r²SCAN+rVV10, the Raman strengths are rough, and in our test a gap of 1.2 eV gave ZnO the wrong strongest line. They grow fast as a gap narrows, so any error in the gap shows in them, and a laser of 2.33 eV that is near the real gap, or above it, gives other strengths, by resonance.", "Polar modes are given at their transverse frequencies, with only the Raman area that is scattered within about 15 cm⁻¹ of those. Their longitudinal and oblique waves scatter at other frequencies, up to 331 cm⁻¹, and are left out of the lines, the total and the shares.", "The remaining notes are on the crystal's structure and ground state.", "At its size, the gap in r²SCAN+rVV10 is typically 20 to 40% too narrow, by our tests, and can be under half the real one."]}, "run_times": {"this_property": ["r²SCAN+rVV10 finite-difference Γ-point phonons with their ground state (8 atoms, 120 k-points): 1.7 min on 16 vCPUs (Intel Xeon).", "r²SCAN DFPT permittivity and Born charges with their ground state (8 atoms, 120 k-points, 576-point k-mesh for the density and further k-points of its own for the field's response): 74 s on 16 vCPUs (Intel Xeon).", "r²SCAN DFPT Raman tensors and χ⁽²⁾ with their ground state (8 atoms, 90 k-points, 840-point k-mesh for the density and further k-points of its own for the field's response): 4.8 min on 16 vCPUs (Intel Xeon).", "Together these used 2.1 vCPU-hours."]}}